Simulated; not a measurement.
{"property": "the formation energy and dipole of a step, from a vicinal face", "crystal": "fcc Ir", "terrace": "(110)", "step": "the step along [001]", "vicinal_face": "(650)", "PBEsol_sizes_ang": {"terraces' width": 14.92, "step's period": 3.84, "step's height": 1.36}, "series": ["The step along [001] on Ir(110), by the terraces' width", "The step along [001] between (110) terraces, on the (650) faces of fcc crystals, by the crystal"], "method": "Plane-wave PAW DFT in VASP 6.6.1, in r²SCAN+rVV10, PBEsol, RPBE and LDA, with the dataset Ir (made for PBE), a cutoff of 400 eV and 0.3 eV of first-order Methfessel–Paxton smearing, from which the energies are extrapolated to none. In rVV10, b is 11.95. PBEsol relaxed the atoms, keeping their symmetry, until no force passed 0.009 eV/Å, with rough real-space projectors and 13 k-points in the whole zone. Each method's energy is a single point on that structure, stretched to the method's own bulk lattice, on 72 k-points in PBEsol and as dense a mesh in the others. Each slab's energy includes a small correction for the truncation of its Ewald sum. The runs have no spin. There is no spin–orbit, zero-point or thermal term. No reconstruction was tried, though some real faces and edges have one.", "definitions": "A vicinal face is a regular staircase of terraces and steps, each one layer high. The step's energy is the face's energy less that of its terraces, for each period or length of step, so it includes the steps' interaction at this spacing. The terraces' part is read from a straight line through the energies of relaxed flat slabs of 10 to 24 layers, whose single points have 1050 k-points, at as many Ir atoms for the area projected on the terrace. That fit, and the mean that gives the terrace's work function, weight the thicker slabs more. The dipole is the fall in the work function from the flat terrace's, times the face's area for each period of step and the vacuum's permittivity, and is positive with its positive end outward. Each slab was cut from the bulk crystal with a centre of inversion, so that its two faces are alike, and no atom is held. Lengths are in Å, and atoms are listed from the outermost in. Neighbours are those within 3.25 Å as cut. An atom's move and the mean change in its distances to them are from the slab as cut. Its d centre is the mean energy of its filled d states, relative to the Fermi level.", "known_errors": "This method missed our check against 13 measured step energies, some of which are free energies at high temperature. r²SCAN+rVV10's median error was 17% (PBEsol 11%, LDA 14%, RPBE 41%), within our mark of 20%, but only 61% of clearly different pairs came in the right order, where we asked for 80%. Its eight values on Cu, Ag, Pt and Pb were all within 20%, and two on TiN(100) within 31%. On Nb(110) it was five times the measured value, whose surface probably held oxygen. Its dipoles were 28% under the measured one on Cu(111), and 76% under on Pt(111). In PBEsol tests, steps' energies on Cu(111), Cu(100), Ru(0001), Mo(110) and Ir(111) stayed within ±1.5% in slabs 16 to 24 Å thick. Al's were up to 17% higher at 18 Å than at 24 Å with a denser k-mesh and wider smearing, and their dipoles were up to 3.5 times as large, or of the other sign. From 24 to 36 Å, four of Al's then stayed within ±3%, though their dipoles still moved by 10 to 28%. One on Ir(110) varied by ±9% from 18 to 30 Å, one on Pb(100) by ±10% from 18 to 24 Å, and one on Pb(111) by ±13% from 18 to 36 Å. On wide terraces of Cu and Ag, a k-mesh 1.7 times as dense each way moved them by 1 to 3%. Relaxing in each method moved those on Cu, Ru, Mo and TiN(100) by at most 0.5%. None of 13 steps found a lower structure when shaken in a cell twice as long.", "step_energy_meV_per_period": {"r²SCAN+rVV10": 348, "PBEsol": 346, "RPBE": 291, "LDA": 355}, "step_energy_meV_per_ang": {"r²SCAN+rVV10": 90.4, "PBEsol": 90.3, "RPBE": 74.8, "LDA": 92.7}, "agreement": "The methods agree on its sign, and their range is 19% of their mean.", "changes_in_PBEsol's_energy_per_period_in_numerical_checks": {"a slab about 18 Å thick in place of 24": "-42 meV (12%)", "a k-mesh about 1.25 times as coarse each way": "+1 meV (0%)", "the two flat slabs of the nearest thicknesses in place of the line through all": "-15 meV (4%)"}, "trial_with_spin": "In r²SCAN+rVV10, on the relaxation's k-mesh and begun with 1 μB on each transition-metal atom, the thinner slab kept up to 0.07 μB on an atom, and changed in energy by +0 meV for each period of step, with its terrace and all that lies beneath.", "vicinal_face's_surface_energy_J_per_m2": {"r²SCAN+rVV10": 3.612, "PBEsol": 3.425, "RPBE": 2.687, "LDA": 3.586}, "vicinal_face's_work_function_eV": {"r²SCAN+rVV10": 5.01, "PBEsol": 5.04, "RPBE": 4.78, "LDA": 5.28}, "step_dipole_debye_per_period": {"r²SCAN+rVV10": -0.012, "PBEsol": -0.007, "RPBE": -0.009, "LDA": -0.006}, "change_in_PBEsol's_dipole_on_the_thinner_slab": "+0.026 debye", "in_PBEsol": {"missing_neighbours_per_period_beyond_the_terraces'": 1.0, "estimate_from_the_terrace's_energy_and_square_roots_of_neighbour_counts_meV_per_period": 399, "fall_in_the_step's_energy_by_relaxation_meV_per_period": 2, "slab": {"face": "(650)", "atoms": {"Ir": 97}, "thickness_in_the_terrace's_layers": 17.6, "cell_ang": [[3.835, 0.0, 0.0], [1.918, 14.978, 0.0], [0.0, 0.0, 35.6]], "upper_face's_atoms_that_lack_neighbours": ["Ir at 3.84 9.77 29.42; 6 neighbours; moved by +0.00 -0.06 -0.17; bonds -3.2%; d centre -2.72 eV", "Ir at 3.84 7.12 29.19; 7 neighbours; moved by +0.00 +0.00 -0.15; bonds -2.8%; d centre -3.02 eV", "Ir at 3.84 4.44 28.95; 7 neighbours; moved by +0.00 +0.02 -0.14; bonds -2.4%; d centre -2.95 eV", "Ir at 3.84 1.73 28.72; 7 neighbours; moved by +0.00 +0.01 -0.13; bonds -2.3%; d centre -2.95 eV", "Ir at 1.92 14.00 28.48; 7 neighbours; moved by +0.00 +0.00 -0.13; bonds -2.3%; d centre -2.95 eV", "Ir at 1.92 11.28 28.32; 9 neighbours; moved by +0.00 -0.02 -0.04; bonds -0.8%; d centre -3.20 eV", "Ir at 1.92 8.57 28.15; 11 neighbours; moved by +0.00 -0.02 +0.04; bonds -0.7%; d centre -3.76 eV", "Ir at 1.92 5.88 27.88; 11 neighbours; moved by +0.00 -0.02 +0.02; bonds -0.7%; d centre -3.77 eV", "Ir at 1.92 3.19 27.67; 11 neighbours; moved by +0.00 +0.00 +0.04; bonds -0.5%; d centre -3.75 eV", "Ir at 1.92 0.48 27.43; 11 neighbours; moved by +0.00 -0.01 +0.05; bonds -0.5%; d centre -3.74 eV", "Ir at 3.84 12.77 27.19; 11 neighbours; moved by +0.00 +0.00 +0.06; bonds -0.2%; d centre -3.65 eV"]}}, "terrace's_surface_energy_J_per_m2": {"r²SCAN+rVV10": 3.53, "PBEsol": 3.342, "RPBE": 2.619, "LDA": 3.501}, "terrace's_work_function_eV": {"r²SCAN+rVV10": 5.01, "PBEsol": 5.04, "RPBE": 4.78, "LDA": 5.28}, "bulk_lattices_ang": {"r²SCAN+rVV10": {"a": 3.848}, "PBEsol": {"a": 3.835}, "RPBE": {"a": 3.888}, "LDA": {"a": 3.826}}, "doubts": ["Some of these results are doubtful; see the notes after them."], "notes_on_the_results": {"doubts": ["A numerical check moves PBEsol's 346 meV by 42 meV, so the values may be off by about as much.", "The thinner slab moves PBEsol's dipole of -0.007 debye by 0.026, so the dipoles are only rough."]}, "run_times": ["r²SCAN+rVV10 fit of a bulk lattice, in VASP (1 atoms): 113 s on 16 vCPUs (AMD EPYC).", "PBEsol fit of a bulk lattice, in VASP (1 atoms): 34 s on 16 vCPUs (AMD EPYC).", "RPBE fit of a bulk lattice, in VASP (1 atoms): 33 s on 16 vCPUs (AMD EPYC).", "LDA fit of a bulk lattice, in VASP (1 atoms): 56 s on 16 vCPUs (AMD EPYC).", "PBEsol relaxation of a slab, in VASP, 2 runs (73 to 97 atoms): 1,595 to 3,194 s each on 32 vCPUs (Intel Xeon).", "r²SCAN+rVV10 single point of a slab, in VASP, 3 runs (73 to 97 atoms): 1,467 to 14,750 s each on 32 vCPUs (AMD EPYC, Intel Xeon).", "PBEsol relaxation of a slab, in VASP, 15 runs (10 to 24 atoms): 464 to 4,107 s each on 16 vCPUs (AMD EPYC, Intel Xeon).", "r²SCAN+rVV10 single point of a slab, in VASP, 19 runs (10 to 24 atoms): 1,045 to 14,156 s each on 16 vCPUs (AMD EPYC, Intel Xeon).", "PBEsol single point of a slab, in VASP, 4 runs (73 to 97 atoms): 3,583 to 5,837 s each on 32 vCPUs (AMD EPYC, Intel Xeon).", "PBEsol single point of a slab, in VASP, 18 runs (10 to 24 atoms): 356 to 4,240 s each on 16 vCPUs (AMD EPYC, Intel Xeon).", "RPBE single point of a slab, in VASP (97 atoms): 7,199 s on 32 vCPUs (AMD EPYC).", "RPBE single point of a slab, in VASP, 16 runs (10 to 24 atoms): 398 to 4,263 s each on 16 vCPUs (AMD EPYC, Intel Xeon).", "LDA single point of a slab, in VASP (97 atoms): 6,012 s on 32 vCPUs (AMD EPYC).", "LDA single point of a slab, in VASP, 18 runs (10 to 24 atoms): 371 to 4,477 s each on 16 vCPUs (AMD EPYC, Intel Xeon)."]}